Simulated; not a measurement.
{"formula": "TaHI6", "space_group": "P-1", "property": "electric field gradients and quadrupole couplings", "method": {"name": "r²SCAN+rVV10", "program": "dft", "known_error": "In our tests on 74 crystals, 83 quadrupole couplings of various elements lay typically 10% from the measured ones, and within 25% four times in five, though small ones can be far off."}, "notes": ["The gradients are for atoms at rest. Vzz is the tensor's principal value of largest size. A coupling is the size of eQVzz/h, for the isotope's tabulated quadrupole moment Q (Stone, IAEA, INDC(NDS)-0833, 2021). A site's number counts its element's sites in the structure's order.", "Spin–orbit coupling is left out, which can move the gradients at and beside Ta and I. In our tests it moved some heavy elements' by next to nothing, and Bi's in Bi₂Se₃ by over half.", "Our tests had no ²H.", "The remaining notes are on the crystal's structure and ground state.", "With spin–orbit coupling a gap in r²SCAN+rVV10 is usually too narrow, so it needn't be nearer the real one than the gap without."], "caution": "Some of these results are doubtful; see the notes after them.", "values": {"sites": {"Ta": {"Vzz_1e21_V_per_m2": 21.9, "asymmetry": 0.08, "isotope": "181Ta", "quadrupole_coupling_size_MHz": 1681, "highest_NQR_line_MHz": 360}, "H": {"Vzz_1e21_V_per_m2": 0.48, "asymmetry": 0.18, "isotope": "2H", "quadrupole_coupling_size_MHz": 0.033, "highest_NQR_line_MHz": 0.027}, "I1": {"Vzz_1e21_V_per_m2": 23.5, "asymmetry": 0.89, "Vzz_axis": "towards a neighbouring Ta", "isotope": "127I", "quadrupole_coupling_size_MHz": 390, "highest_NQR_line_MHz": 105}, "I2": {"Vzz_1e21_V_per_m2": 24.4, "asymmetry": 0.97, "isotope": "127I", "quadrupole_coupling_size_MHz": 405, "highest_NQR_line_MHz": 108}, "I3": {"Vzz_1e21_V_per_m2": -47.5, "asymmetry": 0.47, "Vzz_axis": "at 90° to the line to its nearest atom, an H", "isotope": "127I", "quadrupole_coupling_size_MHz": 790, "highest_NQR_line_MHz": 228}}}, "structure": {"cell": {"a": 7.055, "b": 7.032, "c": 7.595, "alpha": 91.01, "beta": 116.01, "gamma": 119.55}, "sites": [["Ta", "1a", 0, 0, 0], ["H", "1d", 0.5, 0, 0], ["I", "2i", 0.1473, 0.2361, 0.7572], ["I", "2i", 0.1643, 0.3932, 0.2512], ["I", "2i", 0.488, 0.0768, 0.2352]], "relaxed_in": "r²SCAN+rVV10", "starting_structure": "a calculated one from the Alexandria database"}, "ground_state": {"method": "r²SCAN+rVV10", "program": "dft", "energy_above_hull_meV_per_atom": 26, "magnetic_order": "none"}, "notes_on_the_results": {"notes": ["By Löwdin's projections, I1's p orbital along the axis of Vzz holds 1.62 electrons, and the two across it 1.79 each on average; I2's p orbital along the axis of Vzz holds 1.62 electrons, and the two across it 1.79 each on average; I3's p orbital along the axis of Vzz holds 1.91 electrons, and the two across it 1.58 each on average. These counts move charge from anions to cations, so they compare only between sites with like neighbours, and to about 0.03 electron. In our tests such counts followed large changes of a gradient, but not always those of about 10%.", "Where the asymmetry is near 1, Vzz's sign and axis say little.", "The remaining notes are on the crystal's structure and ground state.", "At its size, the gap in r²SCAN+rVV10 is typically 20 to 40% too narrow, by our tests, and can be under half the real one."]}, "run_times": {"this_property": ["r²SCAN+rVV10 single point with electric field gradients (8 atoms, 168 k-points): 17 s on 16 vCPUs (Intel Xeon).", "r²SCAN+rVV10 single point (8 atoms, 168 k-points): 18 s on 16 vCPUs (Intel Xeon).", "Together these used 9.3 vCPU-minutes."]}}